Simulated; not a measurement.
{"property": "hyperfine couplings of a paramagnetic defect, as ESR and ENDOR would see them", "host": "wurtzite GaN", "formula": "GaN", "defect": "Sr on a site of Ga", "symbol": "Sr_Ga", "charge": 1, "spin_S": "1", "method": "Every coupling is calculated by DFT, and not measured, in the plane-wave PAW program VASP 6.6.1 (a patched build), with the tensors as in Szász, Hornos, Marsman and Gali (Phys. Rev. B 88, 075202). Each is under its method's name: the screened hybrid HSE06; DD-PBE0, an unscreened hybrid with a share of 1/ε∞ = 0.184 of exact exchange (with ε∞ from r²SCAN in our DFT code); the meta-GGA r²SCAN; or the GGA PBEsol. With less exact exchange a trapped carrier tends to spread further. The cell has 156 sites, on r²SCAN's lattice from our DFT code, with the Γ point alone, a cutoff of 405 eV and the PAW files Ga_d_GW, N and Sr_sv_GW. The starting structure and the spin came from an earlier search over sites, shapes and spins, in r²SCAN and HSE06 in our DFT code. HSE06 relaxed it at that spin, aiming at forces under 0.05 eV/Å. Each method was then made self-consistent at that one structure and spin, from HSE06's orbitals. To show the one k-point's error, which is probably smaller in the hybrids, PBEsol was also run on a 2×2×2 Monkhorst–Pack mesh. The contact term includes VASP's perturbative term for the core's polarisation at N, which VASP finds with a GGA's potential in every method. It leaves out the frozen core's polarisation at Ga and Sr. No zero-field splitting is given, since this method can't give one for spins on heavier atoms or on separate anions. The calculation is scalar-relativistic, with no spin–orbit coupling, and so has no g shift and no orbital term. It has no vibrations either. Nuclear spins, moments and abundances are from EasySpin's table, after Stone (IAEA INDC(NDS)-0658 and 0650).", "lab_check": "For nuclei other than transition-metal guests' own, the method passed its check against 73 measured couplings of 45 centres: HSE06's median error in a coupling's size was 7%, with 65 within 30%. DD-PBE0's was 7%, r²SCAN's 10% and PBEsol's 19%. HSE06's median error in 16 measured quadrupole couplings' sizes was 8%, and 58 of 71 centres had the point group of their source's model. Signs weren't checked, and many of the measured values were read from abstracts or from others' tables. Another 8 measured centres have no finished calculation.", "known_error": "In tests in HSE06 on a few centres, the largest coupling of the atom with the most spin changed by up to 7% in a cell twice as large (5 centres, in SiC, AlN, Si₃N₄ and HfO₂), by up to 3% with a higher cutoff and finer grids (9 centres), and by under 1% when relaxed further (10). In the first two of those tests, weaker couplings changed by up to 11% and 6%. All of those were at the Γ point. For five more centres in smaller cells of InGaZnO₄, In₂O₃ and ZnO, three of them at a mean-value point, the higher cutoff and finer grids changed none by over 4%. In narrower gaps the spin reaches further, and the errors are larger: for Se⁺ in Si, in PBEsol, 512 sites on a mesh changed the nearest Si's coupling by about 20%, and a weaker one by over a factor of two. Each PAW file was tested on a few small radicals or free ions, against all-electron X2C in PySCF in the same functional, with the coupling's operator by our own code. Each isotope below has VASP's error in a for the worst test with s-like spin, and for the worst with pure p or d spin, whose a comes from polarisation alone, where there was such a test. Those errors are percentages of the all-electron HSE06 value, and a positive one lies on the side away from zero. With p or d spin, much of r²SCAN's and PBEsol's difference from HSE06 in a is this error in the core's treatment, so b and the atoms' spins compare the functionals more fairly. The field gradients weren't tested in that way. Quadrupole couplings of B, Zn, Ga, Ge and In may be somewhat off. Searching 47 defects again, with three times the random moves, found a state that was over 0.1 eV lower at 5 of their 154 stable charges (3%), all in oxides.", "definitions": "Couplings are for H = S·A·I, with the state's whole spin S, and include the sign of the isotope's magnetic moment. The isotropic part a is the contact term. The axial part b is half of the dipolar principal value of largest size, so an axial tensor has a + 2b along its axis and a − b across it. At g = 2, 28.0 MHz splits a line by 1 mT. Vzz is the electric field gradient's principal value of largest size, and η is |Vxx − Vyy|/|Vzz|. In the methods other than HSE06, b and Vzz are from the principal values whose axes lie nearest to HSE06's. An atom's spin is the net spin, in electrons, of all the space that is nearer to it than to any other atom, so a vacancy's is shared among its neighbours. The parts by angular momentum are those within its PAW sphere, which misses much of a diffuse orbital and can take in some of a neighbour's. Places are in Å from the defect's middle. They and the axes are in the Cartesian frame of the primitive cell below. A small v is a vacancy.", "structure_in_HSE06": {"in_words": "One Sr lies on a 4-fold site of Ga, with 5 N at 2.30 to 3.00 Å.", "atoms_as_element_x_y_z_spin": ["Sr 0.00 0.00 0.00 0.09", "N 0.00 -2.23 -0.57 0.02", "N 0.00 -0.12 2.33 0.01", "N 2.00 1.03 -0.64 0.79", "N -2.00 1.03 -0.65 0.79"]}, "spin_on_all_atoms_by_element": {"HSE06": {"Ga": -0.04, "N": 1.95, "Sr": 0.09}, "DD-PBE0": {"Ga": -0.03, "N": 1.94, "Sr": 0.09}, "r²SCAN": {"Ga": -0.05, "N": 1.96, "Sr": 0.09}, "PBEsol": {"Ga": 0.0, "N": 1.92, "Sr": 0.08}, "PBEsol on the mesh": {"Ga": 0.01, "N": 1.91, "Sr": 0.08}}, "isotopes": {"⁸⁷Sr": {"I": "9/2", "γ/2π_MHz/T": -1.851, "Q_barn": 0.305, "natural_abundance_percent": 7.0, "tests_on_radicals": {"with s-like spin": {"all_electron_a_in_HSE06_MHz": -405, "VASP's_error_percent": {"HSE06": -2, "r²SCAN": 24, "PBEsol": -1}}, "VASP's_error_in_b_in_HSE06_percent": 8}}, "¹⁴N": {"I": "1", "γ/2π_MHz/T": 3.078, "Q_barn": 0.02044, "natural_abundance_percent": 99.632, "tests_on_radicals": {"with s-like spin": {"all_electron_a_in_HSE06_MHz": 127, "VASP's_error_percent": {"HSE06": 2, "r²SCAN": 13, "PBEsol": 5}}, "with pure p spin": {"all_electron_a_in_HSE06_MHz": 26.2, "VASP's_error_percent": {"HSE06": 6, "r²SCAN": 67, "PBEsol": 22}}, "VASP's_error_in_b_in_HSE06_percent": 3}}, "⁶⁹Ga": {"I": "3/2", "γ/2π_MHz/T": 10.248, "Q_barn": 0.171, "natural_abundance_percent": 60.108, "tests_on_radicals": {"with s-like spin": {"all_electron_a_in_HSE06_MHz": 1783, "VASP's_error_percent": {"HSE06": -1, "r²SCAN": -3, "PBEsol": 0}}, "with pure p spin": {"all_electron_a_in_HSE06_MHz": -310, "VASP's_error_percent": {"HSE06": 22, "r²SCAN": 31, "PBEsol": 5}}, "VASP's_error_in_b_in_HSE06_percent": -2}}}, "about_the_shells": "No symmetry was imposed on the runs. The approximate point group has those of the crystal's operations that keep the nearby atoms within 0.07 Å (0.2 Å in a flexible network, if its bonds match), and the main spins and their couplings within 15%, in HSE06 or on a mesh if one was run. Spins and tensors are averaged over it, since the supercell and its k-point often have less symmetry than the defect. Where they split like nuclei by more than that, the group found is too low. A shell is the nuclei of one element that lie about as far from the defect's middle and whose principal values match within about 5% of the largest, by symmetry or by chance. Its values are their mean, and its place, neighbours and axis are those of one of them. Only the defect's own atoms, those with the most spin and the most strongly coupled are given, and none that lies nearly as close to the defect's image in the next cell. The values are for one frozen structure, whose spin can be gathered on fewer atoms than ESR finds. A real centre that hops or tunnels between like distortions shows their average, and one on another of the host's sites may differ.", "approximate_point_group": "Cs", "shells": [{"nucleus": "⁸⁷Sr", "count": 1, "role": "the defect's own", "caution": "Some of these results are doubtful; see the notes after them.", "place_Å": "0.00 0.00 0.00", "from_the_nearest_atom_with_the_most_spin_Å": 2.34, "neighbours": "5 N at 2.30 to 3.00 Å", "spin_on_each_atom": {"HSE06": 0.093, "DD-PBE0": 0.092, "r²SCAN": 0.087, "PBEsol": 0.076, "PBEsol on the mesh": 0.081}, "spin_in_its_sphere_in_HSE06": {"s": 0.02, "p": 0.037, "d": 0.084, "f": 0.009}, "isotropic_a_MHz": {"HSE06": -24.9, "DD-PBE0": -14.0, "r²SCAN": -9.82, "PBEsol": 13.2, "PBEsol on the mesh": 14.3}, "axial_b_MHz": {"HSE06": -5.35, "DD-PBE0": -5.08, "r²SCAN": -4.73, "PBEsol": -4.8, "PBEsol on the mesh": -4.33}, "principal_values_in_HSE06_MHz": [-35.6, -24.7, -14.4], "quadrupole_coupling_eQVzz/h_MHz": {"HSE06": 59.0, "DD-PBE0": 54.5, "r²SCAN": 46.8, "PBEsol": 43.2, "PBEsol on the mesh": 37.8}, "η_in_HSE06": 1.0, "notes_on_the_results": {"caution": ["Between the one k-point and the mesh, PBEsol differs by over a third in this shell's largest hyperfine coupling, so every method is rough there."]}}, {"nucleus": "¹⁴N", "count": 2, "role": "the one with the most spin in HSE06", "place_Å": "2.00 1.03 -0.64", "neighbours": "3 Ga at 1.96 to 1.99 Å and 1 Sr at 2.34 Å", "spin_on_each_atom": {"HSE06": 0.788, "DD-PBE0": 0.747, "r²SCAN": 0.69, "PBEsol": 0.474, "PBEsol on the mesh": 0.504}, "spin_in_its_sphere_in_HSE06": {"s": 0.021, "p": 0.519}, "isotropic_a_MHz": {"HSE06": 15.0, "DD-PBE0": 13.5, "r²SCAN": 23.9, "PBEsol": 7.62, "PBEsol on the mesh": 7.99}, "core's_part_of_a_in_HSE06_MHz": -18.9, "axial_b_MHz": {"HSE06": 18.5, "DD-PBE0": 17.7, "r²SCAN": 16.6, "PBEsol": 11.1, "PBEsol on the mesh": 11.6}, "principal_values_in_HSE06_MHz": [52.0, -3.55, -3.37], "axis_of_b_in_HSE06": "0.83 0.46 -0.30", "quadrupole_coupling_eQVzz/h_MHz": {"HSE06": 3.99, "DD-PBE0": 3.64, "r²SCAN": 3.02, "PBEsol": 1.07, "PBEsol on the mesh": 1.24}, "η_in_HSE06": 0.03}, {"nucleus": "⁶⁹Ga", "count": 2, "place_Å": "3.32 -0.16 0.18", "from_the_nearest_atom_with_the_most_spin_Å": 1.96, "neighbours": "4 N at 1.92 to 1.96 Å", "spin_on_each_atom": {"HSE06": -0.008, "DD-PBE0": -0.007, "r²SCAN": -0.008, "PBEsol": -0.003, "PBEsol on the mesh": -0.003}, "spin_in_its_sphere_in_HSE06": {"s": -0.005, "p": -0.012, "d": 0.008}, "isotropic_a_MHz": {"HSE06": -46.7, "DD-PBE0": -44.6, "r²SCAN": -43.8, "PBEsol": -28.4, "PBEsol on the mesh": -29.7}, "axial_b_MHz": {"HSE06": 0.68, "DD-PBE0": 0.89, "r²SCAN": 1.08, "PBEsol": 1.17, "PBEsol on the mesh": 1.25}, "principal_values_in_HSE06_MHz": [-47.9, -46.8, -45.3], "axis_of_b_in_HSE06": "0.96 0.20 -0.19", "quadrupole_coupling_eQVzz/h_MHz": {"HSE06": 23.6, "DD-PBE0": 22.7, "r²SCAN": 20.4, "PBEsol": 15.7, "PBEsol on the mesh": 16.7}, "η_in_HSE06": 0.29}, {"nucleus": "⁶⁹Ga", "count": 2, "place_Å": "-1.65 2.77 0.18", "from_the_nearest_atom_with_the_most_spin_Å": 1.96, "neighbours": "4 N at 1.91 to 1.96 Å", "spin_on_each_atom": {"HSE06": -0.008, "DD-PBE0": -0.007, "r²SCAN": -0.008, "PBEsol": -0.002, "PBEsol on the mesh": -0.002}, "spin_in_its_sphere_in_HSE06": {"s": -0.005, "p": -0.012, "d": 0.007}, "isotropic_a_MHz": {"HSE06": -44.5, "DD-PBE0": -41.8, "r²SCAN": -41.2, "PBEsol": -29.0, "PBEsol on the mesh": -28.4}, "axial_b_MHz": {"HSE06": -0.66, "DD-PBE0": -0.69, "r²SCAN": -0.97, "PBEsol": -0.58, "PBEsol on the mesh": -0.65}, "principal_values_in_HSE06_MHz": [-45.8, -44.4, -43.3], "quadrupole_coupling_eQVzz/h_MHz": {"HSE06": 22.1, "DD-PBE0": 21.2, "r²SCAN": 19.2, "PBEsol": 14.9, "PBEsol on the mesh": 15.4}, "η_in_HSE06": 0.62}, {"nucleus": "⁶⁹Ga", "count": 2, "place_Å": "-1.66 0.84 -2.59", "from_the_nearest_atom_with_the_most_spin_Å": 1.99, "neighbours": "4 N at 1.91 to 1.99 Å", "spin_on_each_atom": {"HSE06": -0.005, "DD-PBE0": -0.004, "r²SCAN": -0.006, "PBEsol": -0.001, "PBEsol on the mesh": -0.001}, "spin_in_its_sphere_in_HSE06": {"s": -0.004, "p": -0.011, "d": 0.008}, "isotropic_a_MHz": {"HSE06": -36.4, "DD-PBE0": -35.0, "r²SCAN": -37.2, "PBEsol": -27.6, "PBEsol on the mesh": -27.7}, "axial_b_MHz": {"HSE06": -1.14, "DD-PBE0": -1.08, "r²SCAN": -1.21, "PBEsol": -1.04, "PBEsol on the mesh": -1.02}, "principal_values_in_HSE06_MHz": [-38.6, -36.2, -34.3], "quadrupole_coupling_eQVzz/h_MHz": {"HSE06": 26.4, "DD-PBE0": 25.3, "r²SCAN": 23.2, "PBEsol": 18.3, "PBEsol on the mesh": 19.2}, "η_in_HSE06": 0.64}, {"nucleus": "¹⁴N", "count": 2, "place_Å": "4.83 0.81 -0.50", "from_the_nearest_atom_with_the_most_spin_Å": 2.84, "neighbours": "4 Ga at 1.92 to 1.96 Å", "spin_on_each_atom": {"HSE06": 0.061, "DD-PBE0": 0.066, "r²SCAN": 0.066, "PBEsol": 0.054, "PBEsol on the mesh": 0.064}, "spin_in_its_sphere_in_HSE06": {"s": 0.003, "p": 0.045}, "isotropic_a_MHz": {"HSE06": 2.41, "DD-PBE0": 2.11, "r²SCAN": 2.7, "PBEsol": 0.92, "PBEsol on the mesh": 1.32}, "core's_part_of_a_in_HSE06_MHz": -1.69, "axial_b_MHz": {"HSE06": 1.73, "DD-PBE0": 1.85, "r²SCAN": 1.84, "PBEsol": 1.33, "PBEsol on the mesh": 1.62}, "principal_values_in_HSE06_MHz": [5.87, 0.69, 0.66], "axis_of_b_in_HSE06": "1.00 0.07 -0.01", "quadrupole_coupling_eQVzz/h_MHz": {"HSE06": 0.23, "DD-PBE0": 0.27, "r²SCAN": 0.29, "PBEsol": 0.34, "PBEsol on the mesh": 0.26}, "η_in_HSE06": 0.49}, {"nucleus": "⁶⁹Ga", "count": 2, "caution": "Some of these results are doubtful; see the notes after them.", "place_Å": "3.20 5.43 0.15", "from_the_nearest_atom_with_the_most_spin_Å": 4.64, "neighbours": "4 N at 1.93 to 1.95 Å", "spin_on_each_atom": {"HSE06": 0.003, "DD-PBE0": 0.004, "r²SCAN": 0.004, "PBEsol": 0.004, "PBEsol on the mesh": 0.004}, "spin_in_its_sphere_in_HSE06": {"p": 0.004, "d": 0.002}, "isotropic_a_MHz": {"HSE06": -3.61, "DD-PBE0": -4.7, "r²SCAN": -7.04, "PBEsol": -7.06, "PBEsol on the mesh": -3.72}, "axial_b_MHz": {"HSE06": 1.53, "DD-PBE0": 1.66, "r²SCAN": 1.73, "PBEsol": 1.7, "PBEsol on the mesh": 1.57}, "principal_values_in_HSE06_MHz": [-5.21, -5.06, -0.55], "axis_of_b_in_HSE06": "-0.02 0.94 0.33", "quadrupole_coupling_eQVzz/h_MHz": {"HSE06": -5.9, "DD-PBE0": -5.81, "r²SCAN": -5.47, "PBEsol": -4.58, "PBEsol on the mesh": -4.61}, "η_in_HSE06": 0.62, "notes_on_the_results": {"caution": ["Between the one k-point and the mesh, PBEsol differs by over a third in this shell's largest hyperfine coupling, so every method is rough there."]}}, {"nucleus": "⁶⁹Ga", "count": 2, "place_Å": "-4.80 2.65 0.15", "from_the_nearest_atom_with_the_most_spin_Å": 3.33, "neighbours": "4 N at 1.93 to 1.95 Å", "spin_on_each_atom": {"HSE06": -0.002, "DD-PBE0": -0.002, "r²SCAN": -0.002, "PBEsol": -0.001, "PBEsol on the mesh": -0.001}, "spin_in_its_sphere_in_HSE06": {"s": -0.001, "p": -0.001}, "isotropic_a_MHz": {"HSE06": -4.64, "DD-PBE0": -4.99, "r²SCAN": -6.39, "PBEsol": -6.93, "PBEsol on the mesh": -6.43}, "axial_b_MHz": {"HSE06": 0.28, "DD-PBE0": 0.28, "r²SCAN": 0.29, "PBEsol": 0.2, "PBEsol on the mesh": 0.23}, "principal_values_in_HSE06_MHz": [-5.06, -4.79, -4.07], "axis_of_b_in_HSE06": "0.86 -0.43 -0.28", "quadrupole_coupling_eQVzz/h_MHz": {"HSE06": -4.35, "DD-PBE0": -4.28, "r²SCAN": -4.0, "PBEsol": -3.2, "PBEsol on the mesh": -3.33}, "η_in_HSE06": 0.36}], "agreement_between_methods": {"about": "Each is against HSE06. The overlap is 1 − Σ|s − s′|/Σ(|s| + |s′|) over all atoms, and is 1 where their spins are the same. The counts and the mean are over the shells above that have a principal value of 5 MHz or more in HSE06, and the mean is of the changes' sizes, in the principal value whose axis lies nearest to that of HSE06's largest.", "DD-PBE0": {"overlap_of_the_atoms'_spins": 0.96, "shells_with_the_same_sign_of_a": "8 of 8", "same_strongest_shell": true, "mean_change_in_the_largest_principal_value_percent": 10}, "r²SCAN": {"overlap_of_the_atoms'_spins": 0.9, "shells_with_the_same_sign_of_a": "8 of 8", "same_strongest_shell": true, "mean_change_in_the_largest_principal_value_percent": 23}, "PBEsol": {"overlap_of_the_atoms'_spins": 0.68, "shells_with_the_same_sign_of_a": "7 of 8", "same_strongest_shell": false, "mean_change_in_the_largest_principal_value_percent": 50}}, "host_crystal": {"space_group": "P6_3mc", "primitive_cell_Å": ["3.1839 0.0000 0.0000", "-1.5920 2.7574 0.0000", "0.0000 0.0000 5.1846"], "supercell_matrix": [[3, -1, 1], [-2, -3, 2], [1, -2, -2]], "nearest_image_Å": 12.6}, "run_times": ["a rough start in PBEsol or PBEsol+U, an HSE06 relaxation, and the couplings in HSE06 and then in the three other methods, and in PBEsol on a mesh, in VASP (156 atoms): 7,918 s on 32 vCPUs (AMD EPYC)."]}